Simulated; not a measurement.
{"formula": "Ge4Se3S", "space_group": "P-1", "property": "core-level binding energy in X-ray photoemission", "of": {"line": "Se 3d5/2"}, "method": {"name": "HSE06 without the valence electrons' spin–orbit coupling, with a core electron taken out of one atom in a supercell of 64 atoms, and the valence electrons relaxed (ΔSCF)", "program": "dft", "known_error": "In our tests without moments, this calculation in HSE06 put 15 measured lines of elements past Ti too low by 0.4 to 2.8 eV, so only differences between one element's crystals should be set against measurements."}, "notes": ["The hole leaves the supercell charged. The DFT code adds 0.15 eV for its periodic images, with the electrons' permittivity of 11.8 to 12.9 that it gives in r²SCAN.", "Counted from the valence band's top, an energy tells as much of that top as of the atom's charge, and a spectrum that is counted from the Fermi level would lie higher.", "The sites of Se are numbered as the structure lists them, and a value without a site is the mean over its atoms.", "The energies are the calculation's own, with no measured line to set their scale. In the supercell, the DFT code's search for a lower state of the electrons was off. Satellites, vibrations and surfaces are left out.", "The remaining notes are on the crystal's structure and ground state.", "The gap in r²SCAN+rVV10 is typically 20 to 30% too narrow, by our tests."], "structure": {"cell": {"a": 5.877, "b": 5.877, "c": 11.481, "alpha": 101.78, "beta": 102.24, "gamma": 100.62}, "sites": [["Ge", "2i", 0.1279, 0.2457, 0.1247], ["Ge", "2i", 0.2415, 0.6162, 0.6207], ["Ge", "2i", 0.244, 0.8698, 0.3799], ["Ge", "2i", 0.3624, 0.255, 0.8678], ["Se", "2i", 0.2074, 0.6968, 0.1511], ["Se", "2i", 0.2975, 0.8065, 0.8499], ["Se", "2i", 0.3034, 0.2988, 0.3547], ["S", "2i", 0.1889, 0.2113, 0.6501]], "relaxed_in": "r²SCAN+rVV10", "starting_structure": "an ordered model of a disordered alloy, made by putting other elements into a structure from the Materials Project or the Crystallography Open Database and relaxing it with the learned potential PET-OMat"}, "values": {"binding_energy_from_the_valence_band_top_eV": 53.07, "binding_energy_from_the_valence_band_top_by_site_eV": {"Se1": 53.08, "Se2": 53.06, "Se3": 53.06}, "counted_from": "the valence band's top"}, "ground_state": {"method": "r²SCAN+rVV10", "program": "dft", "energy_above_hull_meV_per_atom": 31, "magnetic_order": "none"}, "notes_on_the_results": {"notes": ["The same calculation in plain r²SCAN gives a mean of 54.24 eV. Part of that difference is the core's own, and alike in all of the element's crystals."]}, "run_times": {"this_property": ["HSE06 single point (16 atoms, 32 k-points): 38 s on 16 vCPUs (AMD EPYC).", "r²SCAN DFPT permittivity and Born charges with their ground state (16 atoms, 108 k-points, 256-point k-mesh for the density and further k-points of its own for the field's response): 8.9 min on 16 vCPUs (AMD EPYC).", "pydefect, image-charge correction: 2 s on 4 vCPUs (AMD EPYC).", "HSE06 ΔSCF core-level binding energy from a ground state and a spin-polarised core-hole run, 3 runs (64 atoms, 8 k-points): 85 min to 2.2 h each on 32 vCPUs (Intel Xeon), summing to 5.2 h.", "r²SCAN+rVV10 single point (16 atoms, 32 k-points): 14 s on 4 vCPUs (AMD EPYC).", "r²SCAN single point (16 atoms, 32 k-points): 14 s on 4 vCPUs (AMD EPYC).", "r²SCAN ΔSCF core-level binding energy from a ground state and a spin-polarised core-hole run, 3 runs (64 atoms, 8 k-points): 3.6 to 4.5 min each on 16 vCPUs (AMD EPYC), summing to 13 min.", "Together these used 173 vCPU-hours."]}}